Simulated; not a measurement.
{"formula": "BaRhAg2In4", "space_group": "R-3m", "property": "relaxed structure and formation energy", "method": {"name": "r²SCAN", "program": "dft", "known_error": "On alloys and other crystals with few anions or none in our tests, it missed measured formation enthalpies by 0.05 eV per atom and volumes by 1.5% on average. Its competing phases and elements may have used any of our builds. Put on one zero, their energies agreed within 0.13 meV per atom in nine of ten, but about one magnetic run in fifty ended in another state."}, "notes": ["A learned potential took the relaxation's first steps, and DFT finished it. No distortion of lower symmetry was looked for, except any that an order of spins or orbitals brings, so the crystal may be unstable against one.", "The hull is built from a list of measured and predicted phases of these elements, in the same method. Most of those were relaxed by a learned potential and then loosely by DFT, which in a few left the potential's cell as it was.", "In our tests the cohesive energies of 22 transition metals missed by 0.4 eV per atom on average, and a compound carries its elements' errors in proportion.", "The states at the Fermi level are averaged over about 0.1 eV.", "A label such as In1 counts that element's sites, in the structure's order.", "The formation energy is relative to bcc Ba, fcc Rh, fcc Ag and tetragonal In.", "Our list of phases has no other structure of this formula, so none was compared."], "structure": {"cell": {"a": 4.648, "c": 31.235}, "sites": [["Ba", "3a", 0, 0, 0], ["Rh", "3b", 0, 0, 0.5], ["Ag", "6c", 0, 0, 0.2325], ["In", "6c", 0, 0, 0.1378], ["In", "6c", 0, 0, 0.4088]], "relaxed_in": "r²SCAN", "before_relaxation": {"source": "a calculated one from the Alexandria database", "space_group": "R-3m", "cell": {"a": 4.714, "c": 30.932}, "sites": [["Ba", "3a", 0, 0, 0], ["Rh", "3b", 0, 0, 0.5], ["Ag", "6c", 0, 0, 0.2342], ["In", "6c", 0, 0, 0.1371], ["In", "6c", 0, 0, 0.4074]]}}, "values": {"formation_energy_eV_per_atom": -0.329, "energy_above_hull_meV_per_atom": 96, "cohesive_energy_eV_per_atom": 3.18, "band_gap_eV": 0.0, "states_at_fermi_level_per_eV_per_atom": 0.35, "unenhanced_sommerfeld_coefficient_mJ_per_K2_per_mol_of_atoms": 0.82, "density_g_per_cm3": 7.8, "volume_Å3_per_atom": 24.35, "magnetic_order": "none", "dimensions_of_bonding": 3, "is_polar": false, "nearest_neighbours_Å": {"Ag–In": 2.8, "Rh–In": 2.83, "Ba–In": 3.57}, "neighbours": {"Ba": "6 In at 3.57 Å [octahedron, angles 81 to 99°]", "Rh": "8 In (6 at 2.83 and 2 at 2.85 Å) [cube]", "Ag": "7 In (3 at 2.80, 3 at 2.92 and 1 at 2.96 Å)", "In1": "3 Rh at 2.83 Å, 4 Ag (3 at 2.92 and 1 at 2.96 Å) and 6 In (3 at 3.23 and 3 at 3.32 Å)", "In2": "3 Ag at 2.80 Å, 1 Rh at 2.85 Å, 3 In at 3.32 Å and 3 Ba at 3.57 Å"}, "shortest_distances_of_other_pairs_Å": {"Rh–Ag": 3.38}, "lowest_mixture_of_other_formulas": [{"formula": "BaAgIn3", "space_group": "I4mm", "share_of_atoms": 0.5, "formation_energy_eV_per_atom": -0.47, "structure_is_from": "OQMD"}, {"formula": "Rh5In6", "space_group": "P-3m1", "share_of_atoms": 0.275, "formation_energy_eV_per_atom": -0.512, "structure_is_from": "our own calculations"}, {"formula": "Ag", "share_of_atoms": 0.15}, {"formula": "BaIn2", "space_group": "Imma", "share_of_atoms": 0.075, "formation_energy_eV_per_atom": -0.655, "structure_is_from": "the Materials Project"}], "energy_above_that_mixture_meV_per_atom": 96}, "notes_on_the_results": {"notes": ["No lower state came from starting with parallel or opposed spins."]}, "run_times": {"relaxation_and_ground_state": ["The learned potential PET-MAD, first guess at the structure, which DFT may not use (8 atoms): 13 s on 4 vCPUs (AMD EPYC).", "r²SCAN single point, 7 runs (8 atoms): from 11 s (50 k-points, spin-polarised) to 29 s (578 k-points) on 4 vCPUs (Intel Xeon), summing to 2.2 min.", "r²SCAN single point, 3 runs (16 atoms, spin-polarised, light settings): from 11 s to 30 s (both of those: 128 k-points) on 16 vCPUs, summing to 52 s.", "r²SCAN relaxation (8 atoms, 256 k-points, 5 steps): 7 s on 16 vCPUs (AMD EPYC).", "r²SCAN single point with band energies (8 atoms, 338 k-points, bands at 150 k-points): 7 s on 16 vCPUs (AMD EPYC).", "Together these used 27 vCPU-minutes."]}}